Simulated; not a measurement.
{"formula": "YNi2B2C", "space_group": "I4/mmm", "property": "the elastic constants, and the bulk, shear and Young's moduli, in a hybrid", "method": {"name": "small strains in a hybrid, starting from the crystal as relaxed in PBE0", "program": "dft", "run_in": "PBE0", "as_run": ["The DFT code strained the relaxed crystal in PBE0. Its stresses are corrected for a coarse k-mesh by runs of r²SCAN. r²SCAN has next to no gap there, so a second coarse mesh checks that correction. With unscreened exchange a metal's shear constants may be further off."], "in_general": "The crystal is strained slightly along each independent direction, in the hybrid that relaxed it and its own magnetic order. Each cell's atoms are relaxed on a coarse k-mesh, and r²SCAN's change of stress on a fine one corrects for that, except in a magnetic or correlated insulator, or where a strain nearly closes r²SCAN's gap. The moduli are Hill's means at 0 K. The DFT code relaxes the crystal and each strained cell's atoms, and gives the stresses. Our own scripts combine them and fit the constants."}, "caution": "Some of these results are doubtful; see the notes after them.", "values": {"bulk_modulus_in_GPa": 195, "shear_modulus_in_GPa": 77, "Young's_modulus_in_GPa": 205}, "structure": {"cell": {"a": 3.542, "c": 10.162}, "sites": [["Y", "2a", 0, 0, 0], ["Ni", "4d", 0, 0.5, 0.25], ["B", "4e", 0, 0, 0.3533], ["C", "2b", 0, 0, 0.5]], "relaxed_in": "PBE0", "starting_structure": "a calculated one from the Materials Project"}, "notes_on_the_results": {"notes": ["The DFT code strained the relaxed crystal in PBE0. Its stresses are corrected for a coarse k-mesh by runs of r²SCAN. r²SCAN has next to no gap there, so a second coarse mesh checks that correction. With unscreened exchange a metal's shear constants may be further off.", "Elastic constants in GPa (atoms relaxed under strains of about 2%, x along a and y in the plane of a and b): C₁₁ = 295, C₁₂ = 150, C₁₃ = 154, C₃₃ = 256, C₄₄ = 70.3, C₆₆ = 132.", "A polycrystal, by Hill's mean: bulk modulus 195 GPa, shear modulus 77.4 GPa, Young's modulus 205 GPa, Poisson's ratio 0.32.", "With 432 k-points on the coarse mesh in place of 243, the bulk and shear moduli are 196 and 73.2 GPa, and single strains' stiffnesses move by up to 18%.", "Held at PBE0's lattice and not its own, and with its atoms relaxed, r²SCAN gives a bulk modulus of 202 GPa and a shear modulus of 77.3 GPa."], "on_the_method": {"caveats": ["With 432 k-points on the coarse mesh in place of 243, the bulk and shear moduli are 196 and 73.2 GPa, and single strains' stiffnesses move by up to 18%."]}}, "run_times": {"this_calculation": ["r²SCAN relaxation in a fixed cell for the elastic constants, 5 runs (6 atoms, 19×19×19 k-mesh): from 38 s (4 steps) to 2.8 min (5 steps) on 16 vCPUs, summing to 6.6 min.", "PBE0 relaxation in a fixed cell for the elastic constants, 4 runs (6 atoms, 243 k-points): from 53 s (4 steps) to 2.3 min (5 steps) on 16 vCPUs (AMD EPYC), summing to 7.4 min.", "r²SCAN single point for the elastic constants, 8 runs (6 atoms): from 5 s (243 k-points) to 13 s (432 k-points) on 4 vCPUs (Intel Xeon), summing to 71 s.", "r²SCAN single point for the elastic constants, 4 runs (6 atoms, 19×19×19 k-mesh): 10 to 22 s each on 16 vCPUs, summing to 69 s.", "PBE0 single point for the elastic constants, 4 runs (6 atoms, 432 k-points): 60 s to 1.9 min each on 16 vCPUs, summing to 5.2 min.", "Together these used 5.5 vCPU-hours."]}}